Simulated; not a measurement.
{"formula": "AcScF6", "space_group": "R-3", "property": "point defect", "of": {"defect": "Mg on Sc's site"}, "method": {"name": "r²SCAN supercell at one k-point, searched from several starting structures in PBEsol, corrected for its size, and set against HSE06's band edges", "program": "VASP 6.6.1, with our DFT code for the band edges and the permittivity, and pydefect 0.10.1 for the correction", "known_error": "Twenty-four acceptors' levels were 0.26 eV from measured ones on average, and mostly too deep; formation energies were 0.5 eV off for Schottky and Frenkel pairs, nearly all in halides, and a like calculation of neutral oxygen vacancies was 0.8 eV off."}, "notes": ["Charges from +3 to −1 were calculated, in a supercell of 48 atoms whose images lie 10.6 Å apart. There, at one mean-value k-point, away from Γ, VASP relaxed 17 defect structures with PBEsol, and then, with r²SCAN, the best at each charge that the defect held. A relaxation stops, often at its first step in the second functional, once it is predicted to gain under 4 meV more in the first or 8 meV in the second, and that gain is counted. One that runs out of steps may have up to 50 meV left. The size correction (after Kumagai and Oba) uses a static permittivity of 6.7 to 7.2 by axis.", "The band edges are HSE06's, by our DFT code, 9.0 eV apart. Aligned by the mean electrostatic potential, HSE06's valence-band top lies 1.04 eV below r²SCAN's, and its conduction-band bottom 0.19 eV above r²SCAN's, whose gap is 7.80 eV with the supercell's settings. These values leave out spin–orbit coupling, which narrows the ground state's gap by 0.09 eV. Unless it is said below, a deep level stays put while those edges move, so its depth changes by that edge's shift.", "Only the nearest neighbours are listed, so longer bonds may be left out.", "The remaining notes are on the crystal's structure and ground state.", "The gap of a halide in r²SCAN is typically 25 to 35% too narrow, by our tests."], "caution": "Some of these results are doubtful; see the notes after them.", "structure": {"cell": {"a": 6.074, "c": 15.434}, "sites": [["Sc", "3a", 0, 0, 0], ["Ac", "3b", 0, 0, 0.5], ["F", "18f", 0.0327, 0.4415, 0.7424]], "relaxed_in": "r²SCAN", "starting_structure": "a calculated one from the Alexandria database"}, "values": {"stable_charges": null, "transition_levels": null, "formation_energy_with_fermi_level_at_valence_band_top_eV": null, "formation_energy_with_fermi_level_in_mid_gap_eV": null}, "ground_state": {"method": "r²SCAN", "program": "our DFT code", "energy_above_hull_meV_per_atom": 115, "magnetic_order": "none"}, "notes_on_the_results": {"notes": ["The defect's levels aren't settled, since at a charge of +3 the whole cell rearranged. Started from the same rearrangement, the perfect supercell gains nothing that matters in PBEsol, so the rearrangement is the defect's own, and reaches too far for this cell.", "The study goes on without counting those runs of the defect, so none of the numbers below is settled. As the Fermi level rises through the gap, the defect's charge goes from 0 to −1. (0/−1) lies 3.20 eV above the valence-band top and 5.84 eV below the conduction-band bottom: its hole traps itself on a single F (one with 1 Ac and 1 Mg neighbours). That comes from the closed shell's own orbital, counted from the band edge, which avoids the self-interaction that spreads such a carrier. This level moves with that edge, so HSE06's shift is no part of its depth. A missing state could only deepen the acceptor level.", "At a charge of −1, it has 6 F at 2.00 Å, where Sc had 6 F at 2.02 Å. At a charge of 0 the defect has the trapped hole. 95% of its orbital is on one F. The F's bond to Mg, of 1.99 Å, lengthens by 0.23 Å, and its bond to Ac, of 2.33 Å, lengthens by 0.68 Å. The angle between those two bonds closes from 152° to 143°.", "Formation energy, not settled: −0.52 eV with the Fermi level in mid-gap (0.80 eV at the valence-band top and −5.03 eV at the conduction-band bottom), under the conditions of growth that favour the defect most, with chemical potentials, counted from the elements at 0 K, of −9.33 eV for Mg and −13.75 eV for Sc, in equilibrium with F₂ gas at 1000 K and 1 bar, solid ScF₃ from the Materials Project and solid MgF₂ from the Materials Project. Where the energy is below zero, the defect would form until it had moved the Fermi level. These energies put the crystal 115 meV per atom above its competing phases of other formulas, so it is taken as level with them, which narrows the chemical potentials' range or fixes them.", "At a charge of 0 the defect can capture an electron from the conduction-band bottom, which frees 5.84 eV. Its luminescence isn't settled, since its levels aren't, so these numbers are only for information. The atoms then move, by 10.6 amu^½ Å in mass-weighted distance, and give 2.61 eV to phonons, so the emission peaks at 3.23 eV. Of that relaxation, 0.76 eV is the correction for the cell's size, mostly for the ions' polarisation beyond it. The motion and its forces are only those within the cell. By the forces that set off that motion, the phonons' mean energy is 31 meV, and so the Huang–Rhys factor is 85. That makes the band 0.67 eV wide at half its height in the cold, and 0.91 eV at 300 K. The two states' parabolas cross 1.00 eV up, which is the classical barrier to capture without light. Any error in HSE06's gap passes into these energies.", "At a charge of +3 and +1 at least one starting structure didn't settle, or rearranged the whole cell, and is left out.", "These further numbers aren't settled. A state at a charge of +1 isn't counted, since this method can't put a further, loosely held hole on the same footing as the trapped first one. If it is counted, then by r²SCAN's own states, at +3, +2, +1, 0 and −1, without the trapped one, (+1/0) lies 0.97 eV above the valence-band top."]}, "run_times": {"this_property": ["Our DFT code, r²SCAN single point (8 atoms, 4×4×4 k-mesh): 4 s on 4 vCPUs (AMD EPYC).", "Our DFT code, HSE06 single point with band energies (8 atoms, 3×3×3 k-mesh, bands at 4 k-points): 77 s on 16 vCPUs (Intel Xeon).", "Our DFT code, r²SCAN single point with band energies (8 atoms, 5×5×5 k-mesh, bands at 4 k-points): 10 s on 4 vCPUs (AMD EPYC).", "Our DFT code, r²SCAN DFPT Γ-point phonons, permittivity and Born charges with their ground state (8 atoms, 4×4×4 k-mesh): 92 s on 16 vCPUs (Intel Xeon).", "pydefect, finite-size charge corrections, 26 runs: 1 to 3 s each on 4 vCPUs, summing to 57 s.", "Its runs, timed or not, include those on the perfect crystal, and any on an element, but not those behind its hull of competing phases."]}}